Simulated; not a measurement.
{"series": "CCH2CH2C* → CCH2CHC* + H*, on the clean faces of conductors", "what_changes": "the face", "about": "These values are gathered from the members' own records, and the series may have further members that aren't given here. A pair of members is compared in the methods that have both. The methods disagree on it if two put it in opposite orders, each by more than any stated margin, and it's otherwise too close to tell if one is within that margin. Signs are counted likewise. A percentage is null where the mean size is within the margin. Agreement between methods doesn't show that they're right.", "quantities": [{"quantity": "the reaction's energy, in eV", "methods_and_checks": ["Plane-wave PAW DFT. rev-vdW-DF2 made the structures and vibrations, from starts that learned potentials proposed, and r²SCAN+rVV10, optB88-vdW and RPBE are single points on those structures. optB88-vdW is close kin to rev-vdW-DF2, so their agreement shows little, and RPBE has no dispersion, so it binds large fragments too weakly. A star marks what is adsorbed. Each fragment is alone in its cell on a clean face, where a film that grows is crowded and rough. Energies are electronic, with no zero-point energy unless they say so. Against 9 binding energies of H, O and small molecules on Ru, Rh and Ir, derived from measurements, the mean absolute error was 0.33 eV (29% of the mean size) in rev-vdW-DF2, 0.49 (43%) in r²SCAN+rVV10, 0.33 (29%) in optB88-vdW and 0.29 (25%) in RPBE. In rev-vdW-DF2, all of them were too strong. RPBE's error is mostly that of NH₃ and two alkanes, which it binds too weakly or not at all. In rev-vdW-DF2, 7 differences between them of over 0.2 eV (0.61 on average) were 25% off, and 100% had the right sign. So rev-vdW-DF2 missed our pass mark (0.2 eV and 25%, with differences under 50% off and 85% right in sign). Trends between faces are barely tested. No measured case had a halogen, a precursor or a large ligand, or was on Mo or a compound."], "members": [{"member": "Ir(111)", "rev-vdW-DF2": 0.28, "r²SCAN+rVV10": 0.16, "optB88-vdW": 0.35, "RPBE": 0.43}, {"member": "Ir(211)", "rev-vdW-DF2": -0.06, "r²SCAN+rVV10": -0.15, "optB88-vdW": 0.01, "RPBE": -0.04}, {"member": "Ru(0001)", "rev-vdW-DF2": -0.21, "r²SCAN+rVV10": -0.31, "optB88-vdW": -0.11, "RPBE": -0.03}], "agreement": {"margin": 0.05, "all methods but RPBE": {"on_each_member's_sign": {"agree": 2, "disagree": 0, "too_close_to_tell": 1}, "on_each_pair's_order": {"agree": 3, "disagree": 0}}, "all methods": {"on_each_member's_sign": {"agree": 1, "disagree": 0, "too_close_to_tell": 2}, "on_each_pair's_order": {"agree": 2, "disagree": 0, "too_close_to_tell": 1}}, "r²SCAN+rVV10 against rev-vdW-DF2": {"on_each_member's_sign": {"agree": 3, "disagree": 0}, "on_each_pair's_order": {"agree": 3, "disagree": 0}, "mean_difference": -0.103, "mean_absolute_difference_as_percent_of_the_mean_size": 56.4, "mean_absolute_difference_in_changes_between_members_as_percent_of_their_mean_size": 6.1}, "optB88-vdW against rev-vdW-DF2": {"on_each_member's_sign": {"agree": 2, "disagree": 0, "too_close_to_tell": 1}, "on_each_pair's_order": {"agree": 3, "disagree": 0}, "mean_difference": 0.08, "mean_absolute_difference_as_percent_of_the_mean_size": 43.6, "mean_absolute_difference_in_changes_between_members_as_percent_of_their_mean_size": 6.1}, "RPBE against rev-vdW-DF2": {"on_each_member's_sign": {"agree": 1, "disagree": 0, "too_close_to_tell": 2}, "on_each_pair's_order": {"agree": 2, "disagree": 0, "too_close_to_tell": 1}, "mean_difference": 0.117, "mean_absolute_difference_as_percent_of_the_mean_size": 63.6, "mean_absolute_difference_in_changes_between_members_as_percent_of_their_mean_size": 32.7}}}, {"quantity": "the barrier, as the rise from the reactants to the highest of them, the top and the products, in eV", "methods_and_checks": ["Plane-wave PAW DFT. rev-vdW-DF2 made the structures and vibrations, from starts that learned potentials proposed, and r²SCAN+rVV10, optB88-vdW and RPBE are single points on those structures. optB88-vdW is close kin to rev-vdW-DF2, so their agreement shows little, and RPBE has no dispersion, so it binds large fragments too weakly. A star marks what is adsorbed. Each fragment is alone in its cell on a clean face, where a film that grows is crowded and rough. Energies are electronic, with no zero-point energy unless they say so. Against 15 barriers of small molecules on Ru, Rh, Ir and NiAl, derived from measurements (three are those of functionals that match molecular beams, one of them RPBE), the mean absolute error was 0.41 eV (46% of the mean size) in rev-vdW-DF2, 0.50 (55%) in r²SCAN+rVV10, 0.35 (39%) in optB88-vdW and 0.16 (18%) in RPBE. On average rev-vdW-DF2 put the 7 from the gas 0.56 eV (77%) too low, the 5 splittings on the surface 0.29 eV (31%) too low and the 3 recombinations 0.28 eV (22%) too high. In rev-vdW-DF2, 29 differences between them of over 0.2 eV (0.87 on average) were 58% off, and 86% had the right sign. So rev-vdW-DF2 missed our pass mark (0.2 eV and 25%, with differences under 50% off and 85% right in sign). RPBE met it. Trends between faces are barely tested. No measured case had a halogen, a precursor or a large ligand, or was on Mo or a silicide."], "members": [{"member": "Ir(111)", "rev-vdW-DF2": 0.99, "r²SCAN+rVV10": 0.93, "optB88-vdW": 1.08, "RPBE": 1.15}, {"member": "Ir(211)", "rev-vdW-DF2": 0.94, "r²SCAN+rVV10": 0.89, "optB88-vdW": 1.06, "RPBE": 1.08}, {"member": "Ru(0001)", "rev-vdW-DF2": 0.5, "r²SCAN+rVV10": 0.45, "optB88-vdW": 0.59, "RPBE": 0.67}], "agreement": {"margin": 0.05, "all methods but RPBE": {"on_each_member's_sign": {"agree": 3, "disagree": 0}, "on_each_pair's_order": {"agree": 2, "disagree": 0, "too_close_to_tell": 1}}, "all methods": {"on_each_member's_sign": {"agree": 3, "disagree": 0}, "on_each_pair's_order": {"agree": 2, "disagree": 0, "too_close_to_tell": 1}}, "r²SCAN+rVV10 against rev-vdW-DF2": {"on_each_member's_sign": {"agree": 3, "disagree": 0}, "on_each_pair's_order": {"agree": 2, "disagree": 0, "too_close_to_tell": 1}, "mean_difference": -0.0533, "mean_absolute_difference_as_percent_of_the_mean_size": 6.6, "mean_absolute_difference_in_changes_between_members_as_percent_of_their_mean_size": 2.0}, "optB88-vdW against rev-vdW-DF2": {"on_each_member's_sign": {"agree": 3, "disagree": 0}, "on_each_pair's_order": {"agree": 2, "disagree": 0, "too_close_to_tell": 1}, "mean_difference": 0.1, "mean_absolute_difference_as_percent_of_the_mean_size": 12.3, "mean_absolute_difference_in_changes_between_members_as_percent_of_their_mean_size": 6.1}, "RPBE against rev-vdW-DF2": {"on_each_member's_sign": {"agree": 3, "disagree": 0}, "on_each_pair's_order": {"agree": 2, "disagree": 0, "too_close_to_tell": 1}, "mean_difference": 0.157, "mean_absolute_difference_as_percent_of_the_mean_size": 19.3, "mean_absolute_difference_in_changes_between_members_as_percent_of_their_mean_size": 6.1}}}]}